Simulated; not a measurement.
{"formula": "KAsTeO6", "space_group": "P312", "property": "electric field gradients and quadrupole couplings", "method": {"name": "r²SCAN", "program": "dft", "known_error": "In our tests on 74 crystals, 83 quadrupole couplings of various elements lay typically 10% from the measured ones, and within 25% four times in five, though small ones can be far off."}, "notes": ["The gradients are for atoms at rest. Vzz is the tensor's principal value of largest size. A coupling is the size of eQVzz/h, for the isotope's tabulated quadrupole moment Q (Stone, IAEA, INDC(NDS)-0833, 2021).", "Spin–orbit coupling is left out, which can move the gradients at and beside Te. In our tests it moved some heavy elements' by next to nothing, and Bi's in Bi₂Se₃ by over half.", "The remaining notes are on the crystal's structure and ground state.", "The gap in r²SCAN is typically 20 to 30% too narrow, by our tests."], "caution": "Some of these results are doubtful; see the notes after them.", "structure": {"cell": {"a": 5.017, "c": 6.048}, "sites": [["K", "1a", 0, 0, 0], ["As", "1d", "1/3", "2/3", 0.5], ["Te", "1f", "2/3", "1/3", 0.5], ["O", "6l", 0.0132, 0.3881, 0.6758]], "relaxed_in": "r²SCAN", "starting_structure": "a calculated one from the Alexandria database"}, "values": {"sites": {"K": {"Vzz_1e21_V_per_m2": -2.73, "asymmetry": 0.0, "isotope": "39K", "quadrupole_coupling_size_MHz": 3.98, "highest_NQR_line_MHz": 1.99}, "As": {"Vzz_1e21_V_per_m2": 1.14, "asymmetry": 0.0, "Vzz_axis": "along c", "isotope": "75As", "quadrupole_coupling_size_MHz": 8.56, "highest_NQR_line_MHz": 4.28}, "Te": {"Vzz_1e21_V_per_m2": 4.27, "asymmetry": 0.0}, "O": {"Vzz_1e21_V_per_m2": 11.8, "asymmetry": 0.96, "isotope": "17O", "quadrupole_coupling_size_MHz": 7.28, "highest_NQR_line_MHz": 1.94}}}, "ground_state": {"method": "r²SCAN", "program": "dft", "energy_above_hull_meV_per_atom": 0, "magnetic_order": "none"}, "notes_on_the_results": {"notes": ["By Löwdin's projections, As's p orbital along the axis of Vzz holds 0.65 electrons, and the two across it 0.67 each on average. These counts move charge from anions to cations, so they compare only between sites with like neighbours, and to about 0.03 electron. In our tests an imbalance of under 0.2 electron followed the gradient poorly.", "Where the asymmetry is near 1, Vzz's sign and axis say little."]}, "run_times": {"this_property": ["r²SCAN single point with electric field gradients (9 atoms, 294 k-points): 8 s on 4 vCPUs (AMD EPYC).", "r²SCAN single point (9 atoms, 294 k-points): 17 s on 4 vCPUs (Intel Xeon).", "Together these used 1.7 vCPU-minutes."]}}